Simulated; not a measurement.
{"material": "amorphous P₁₂Ge₁₁As₉Se₆₈", "nominal_atomic_percent": {"As": 9.0, "Ge": 11.0, "P": 12.0, "Se": 68.0}, "how_its_cells_were_made": "A learned potential (a NEP) cooled 6 melts of about 100 atoms (starting temperature 1200 K) at 0.7 K/ps, under 0.3 GPa, and another, PET-MAD, annealed them. VASP, in r²SCAN+rVV10 without spin, then relaxed each glass's atoms and volume at 0 K. The melts were cooled under a load, which was chosen to bring six trial glasses near their measured densities. So fast a quench leaves more disorder than a real glass has, and the composition may really crystallise or unmix.", "cell": "Number 3 of 6. One cell's values scatter about the glass's.", "atoms_in_the_cell": {"As": 9, "Ge": 11, "P": 11, "Se": 66}, "structure": {"method": "A learned potential's quench, last relaxed in r²SCAN+rVV10 by our DFT code.", "cubic_cell_side_angstrom": 14.208, "positions_angstrom": {"As": [[11.56, 10.18, 13.35], [1.69, 9.08, 1.01], [7.17, 9.99, 11.86], [9.62, 11.46, 6.63], [13.03, 3.06, 13.8], [1.14, 5.75, 9.23], [11.62, 4.63, 2.53], [8.62, 0.73, 1.13], [12.33, 7.19, 7.37]], "Ge": [[8.0, 8.75, 5.17], [6.79, 10.96, 3.31], [4.21, 4.08, 8.25], [3.82, 5.27, 11.42], [3.63, 10.33, 11.89], [1.36, 0.72, 5.79], [9.25, 7.3, 13.32], [5.5, 13.12, 1.46], [3.45, 1.09, 3.09], [13.47, 2.11, 10.54], [5.99, 12.6, 10.06]], "P": [[0.45, 14.15, 13.38], [13.25, 11.13, 10.66], [8.27, 3.66, 13.07], [8.99, 2.51, 6.24], [13.21, 12.36, 6.39], [12.77, 5.95, 4.18], [8.13, 5.66, 1.8], [10.46, 1.21, 3.73], [0.33, 9.81, 4.15], [6.14, 1.15, 7.87], [11.86, 13.15, 1.2]], "Se": [[1.15, 11.67, 9.9], [0.77, 6.27, 3.53], [4.57, 12.54, 11.95], [9.26, 9.12, 7.15], [2.02, 6.78, 11.26], [0.16, 7.86, 8.54], [10.78, 2.96, 8.68], [12.11, 10.24, 8.9], [5.74, 10.76, 1.19], [3.25, 3.26, 10.25], [1.41, 2.37, 2.97], [13.57, 13.99, 4.81], [12.38, 13.97, 13.29], [7.24, 3.7, 0.97], [13.41, 9.33, 12.01], [2.9, 5.91, 7.53], [8.95, 9.95, 3.35], [5.39, 2.24, 3.3], [9.8, 5.02, 9.24], [11.01, 1.42, 5.99], [11.11, 8.16, 0.31], [1.53, 0.74, 8.16], [13.79, 4.12, 11.75], [12.16, 2.26, 2.64], [11.13, 1.58, 10.55], [3.62, 7.74, 1.56], [0.96, 1.96, 0.07], [9.59, 1.79, 13.37], [10.56, 12.07, 8.72], [5.82, 9.68, 5.08], [6.91, 1.87, 9.92], [7.89, 0.48, 6.66], [10.08, 5.06, 13.22], [8.85, 8.37, 11.23], [1.54, 3.01, 5.27], [8.83, 2.8, 3.96], [6.55, 13.33, 3.59], [11.57, 11.4, 5.14], [5.75, 6.35, 10.44], [12.82, 5.08, 6.3], [7.27, 7.28, 0.41], [14.04, 2.44, 8.25], [0.8, 10.92, 6.09], [6.75, 10.44, 9.52], [4.94, 2.49, 6.54], [2.26, 10.92, 13.72], [7.9, 13.97, 10.38], [0.71, 0.32, 11.14], [4.91, 13.48, 8.11], [9.69, 12.78, 0.63], [6.57, 5.79, 3.48], [3.18, 13.75, 4.95], [11.69, 6.36, 9.56], [2.8, 5.64, 0.87], [6.4, 4.78, 8.77], [6.7, 0.15, 14.05], [2.06, 10.6, 2.85], [8.06, 6.37, 5.19], [2.63, 9.86, 9.77], [5.2, 8.63, 12.43], [13.43, 5.03, 0.93], [11.64, 7.72, 4.02], [1.16, 7.9, 5.16], [4.4, 4.71, 13.66], [3.26, 13.81, 1.25], [12.67, 11.04, 1.14]]}}, "density": {"method": "The volume that VASP's r²SCAN+rVV10 gave after the learned potential's quench.", "known_error": "It was about 4% under the measured density in 32 chalcogenide glasses and films.", "g_per_cm3": 4.07}, "thermal_conductivity": {"method": "Calculated by the harmonic theory of Allen and Feldman, in r²SCAN+rVV10 without spin, by our plane-wave PAW DFT code. That relaxed the cell's atoms again at its volume, to 0.003 eV/Å, and found its force constants by perturbation theory, at 300 eV and Γ. They were interpolated to 4×4×4 wavevectors, with the long-ranged forces of the Born charges. A mode's diffusivity sums its couplings to the others by the heat flux, and we gave that sum's delta function a Gaussian's standard deviation of 0.42 meV, which is four spacings of the lower half of the modes. The modes have Bose–Einstein statistics, and the structure is frozen at every temperature. Anharmonicity, the long free paths of sound waves, any electrons' heat and a film's interfaces are left out.", "known_error": "It usually reads low, and it failed its check on changes. For about 35 chalcogenide glasses and films at room temperature, it gave a median of about 0.75 of the measured value, and 0.6 to 1.15 for eight in ten. Most bulk selenides read about 0.7, as did Ge₂Sb₂Te₅, the best-measured film, while one laboratory's films and two Te-rich glasses mostly read high. It followed the changes among bulk Ge–Ga–Se glasses, but among like tellurides it did worse than assuming none. Other temperatures are unchecked, and many such glasses soften or crystallise below 600 K.", "at_300_k_w_per_m_k": 0.143, "along_x_y_and_z_at_300_k_w_per_m_k": [0.142, 0.137, 0.15], "by_temperature_w_per_m_k": {"100 K": 0.13, "150 K": 0.137, "200 K": 0.14, "250 K": 0.142, "300 K": 0.143, "400 K": 0.144, "500 K": 0.144, "600 K": 0.145}}, "dielectric_response": {"method": "Perturbation theory in r²SCAN+rVV10 by our DFT code, on one shifted k-point, with the ions' part from the harmonic modes at Γ. One soft mode can dominate that part in a cell.", "known_error": "These weren't checked against measurements, and defect levels in a quenched cell's gap can inflate them. In 99 chalcogenide cells the electronic constant was a median 6% above that of a method in VASP, and the static one 9%.", "electronic_dielectric_constant": 7.2, "static_dielectric_constant": 10.1, "mean_born_charges_e": {"As": 1.73, "Ge": 2.46, "P": 1.32, "Se": -0.87}}, "run_times": ["r²SCAN+rVV10 relaxation, perturbation theory with a field and Allen–Feldman sums in our DFT code (97 atoms): 936 s on 16 vCPUs (AMD EPYC)."]}